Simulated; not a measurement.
{"formula": "Cs2Pa2S5", "space_group": "Cmce", "property": "effective masses", "method": {"name": "r²SCAN+rVV10 without spin–orbit coupling or phonons, as the bare bands' conductivity masses, averaged over each edge's carriers at 300 K", "program": "The DFT code and BoltzTraP2 26.3.1"}, "notes": ["A carrier's mass is the harmonic mean over directions.", "The distance to the next band is the least at one k-point, among the states within 0.1 eV of the edge.", "A density-of-states mass is that of one band with both spins which would hold as many carriers.", "The moments are held in their order, which a real crystal may have lost at 300 K. Another order, even of nearly the same energy, can halve or double a heavy mass.", "Values are capped at 50 mₑ. A heavier mass is only rough, and the interpolation's noise can make it far too light.", "In reality an actinide's 5f bands are much changed by spin–orbit coupling and by correlation, which are left out, so the figures for any edge that is made of them are only a rough guide.", "Coordinates of k are in the reciprocal axes of the conventional cell.", "The remaining notes are on the crystal's structure and ground state.", "Few compounds of Pa have been made, so a missing competing phase is likelier than usual.", "A partly filled 5f shell has several states in r²SCAN, and a calculation can end in one that is up to 0.1 eV per atom above the lowest, with another gap and another ranking of the magnetic orders.", "r²SCAN puts the filled 5f levels of protactinium too high and the empty ones too low, so the real gap may be much wider than r²SCAN's.", "The ground state's two gaps alone don't show whether spin–orbit coupling has inverted the bands.", "r²SCAN+rVV10 can choose the wrong magnetic order, or give one to a crystal that really has none."], "caution": "Some of these results are doubtful; see the notes after them.", "values": {"electron_mass_mₑ": 6.9, "electron_masses_by_direction_mₑ": {"along c": 5.0, "along b": 5.3, "along a": 22}, "electron_density_of_states_mass_mₑ": 8.4, "effective_density_of_conduction_states_at_300_K_per_cm3": 6.1e+20, "conduction_bottom_at": "near k = (0, 0.53, 0.4)", "distance_to_the_next_conduction_band_of_its_spin_eV": 0.0, "distance_to_the_conduction_bottom_of_the_other_spin_eV": 0.01, "hole_mass_mₑ": 4.6, "hole_masses_by_direction_mₑ": {"along b": 3.0, "along c": 3.1, "along a": "over 50"}, "hole_density_of_states_mass_mₑ": 2.8, "effective_density_of_valence_states_at_300_K_per_cm3": 1.2e+20, "valence_top_at": "zone-boundary point k = (1, 0, 0)", "distance_to_the_next_valence_band_of_its_spin_eV": 0.11, "distance_to_the_valence_top_of_the_other_spin_eV": 1.69}, "structure": {"cell": {"a": 16.766, "b": 7.654, "c": 7.659}, "sites": [["Cs", "8d", 0.2099, 0, 0], ["Pa", "8f", 0, 0.1602, 0.3397], ["S", "4a", 0, 0, 0], ["S", "16g", 0.1029, 0.1453, 0.6451]], "relaxed_in": "r²SCAN+rVV10", "starting_structure": "a calculated one from the Open Quantum Materials Database"}, "ground_state": {"method": "r²SCAN+rVV10", "program": "dft", "energy_above_hull_meV_per_atom": 0, "magnetic_order": "ferromagnetic", "kind_of_order_is_decided_in_this_method": false}, "notes_on_the_results": {"notes": ["Holes, whose edge lies at the zone-boundary point k = (1, 0, 0): 3.02 mₑ along b, 3.11 along c and 150 along a, with a harmonic mean of 4.55. Their density-of-states mass, that of one band with both spins which would hold as many carriers as all their valleys do, is 2.78 mₑ. At the edge's own wavevector, the next band of its spin lies 0.33 eV lower. Among the states within 0.1 eV of the edge, that vertical distance falls to about 0.11 eV. The other spin's edge lies about 1.69 eV lower.", "HSE06 puts the conduction bottom at zone-boundary point k = (1, 0, 0), so the electrons' masses may differ from these.", "The gap of these bands, 0.12 eV, is well under HSE06's, 0.73, so their edges may be other states than the real ones, or have other shapes.", "The remaining notes are on the crystal's structure and ground state.", "The ground state's moments on protactinium are the spins alone, without the orbital moments that spin–orbit coupling brings. The real moments on protactinium, and their order, may be quite different, or they may vanish.", "The magnetic order is undecided, since the lowest states are too close to rank with confidence."], "on_the_method": {"known_error": "We have no test on magnets or on bands as narrow as its electrons' and holes', whose masses depend strongly on the functional, and whose real carriers often hop as small polarons."}}, "run_times": {"this_property": ["r²SCAN+rVV10 single point with band energies, 6 runs (18 atoms, 144 k-points, spin-polarised): from 32 s (bands at 27 k-points) to 2.0 min (bands at 320 k-points) on 16 vCPUs (Intel Xeon), summing to 6.1 min.", "BoltzTraP2, band interpolation and Boltzmann transport (18 atoms, 16 bands, 313 irreducible k-points): 6 s on 4 vCPUs (Intel Xeon).", "Together these used 98 vCPU-minutes."]}}